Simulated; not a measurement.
{"material": "amorphous SiO₂/largely crystalline HfO₂ with an oxide layer of 75% Ba and 25% Pb", "family": "dipole layers between amorphous silica and largely crystalline hafnia", "design": {"dopant": "Pb", "codopant": "Ba", "share": 75}, "added_cations_1e14_per_cm2": {"Ba": 5.44, "Pb": 1.81}, "method": "Learned potentials made this structure. NEP89 quenched the two films, and PET-MAD relaxed them, and then, with every mass set to 25 u, melted the middle of the stack at 5000 K, held it at 3200 K for 4.5 ps, cooled it to 1400 K in 9 ps and then to 100 K, and relaxed it. r²SCAN at 500 eV (PAW, Γ point, dipole correction) then relaxed it for up to 12 steps, towards 0.12 eV/Å. Atoms tagged 0 stayed where the potentials put them, and those tagged 2 moved as one body. The undoped stacks' and crystalline oxides' values were calculated beforehand in the DFT code, with the same PAW files. A threshold shift is the vacuum step of a blank, which is the same stack with a layer of HfO₂, less this stack's.", "check_against_measurements": "This method missed its check: for six elements, differences between mean shifts were 0.32 V off, where 0.25 was allowed and predicting no change gives 0.44. That supports a large change's direction, and not its size. The other quantities are unchecked. No measured shift was compared for Ba. No measured shift was compared for Pb.", "limits": "There is no silicon channel, gate metal or fixed charge, and the layer was put at the interface by hand. The potentials have no explicit long-range electrostatics. PET-MAD's energies favour large dipoles more than r²SCAN's do, so it probably exaggerates differences between layers. The slab's free faces can set its gap. The melt's height is fixed by an assumed volume for each oxide, which the added thickness mostly repeats.", "note": "This is one small glass. Its step scatters from glass to glass by 0.6 to 1.2 V, depending on the layer, so only the mean of many is a prediction. A state's shares are as the DFT code divides it among the atoms, and another division would give other shares.", "zero_of_the_shifts": "The blank only adds HfO₂ to HfO₂, which should shift nothing, yet its vacuum step lies 0.26 ± 0.05 V from that of the stack with no layer, for an unknown cause. So the zero of these shifts is unsure by about that much, and those from the blank were mostly more negative than the measured ones.", "threshold_shift_of_all_cells_V": {"mean": -1.368, "standard_error": 0.085, "cells": 128, "mean_from_the_stack_with_no_layer": -1.103}, "r2SCAN": {"vacuum_step_hafnia_less_silica_eV": -2.183, "slab_gap_eV": 2.82, "highest_filled_state_shares": {"O": 0.94, "Si": 0.04, "Hf": 0.0, "Pb": 0.0, "Ba": 0.02}, "lowest_empty_state_shares": {"O": 0.41, "Si": 0.0, "Hf": 0.59, "Pb": 0.0, "Ba": 0.0}, "threshold_shift_V": 0.557, "largest_force_left_eV_per_angstrom": 0.109, "dopants": {"Ba": {"effective_coordination_number": 5.73, "oxygen_bond_angstrom": 2.709, "share_of_its_oxygens_on_Si": 0.78, "share_of_its_oxygens_on_Hf": 0.33}, "Pb": {"effective_coordination_number": 3.34, "oxygen_bond_angstrom": 2.365, "share_of_its_oxygens_on_Si": 1.0, "share_of_its_oxygens_on_Hf": 0.0}}, "Si_O_Si_bridges": 39, "oxygens_on_one_Si": 18, "O_O_bonds": 0}, "structure_from_the_learned_potentials": {"cell_angstrom": [10.5, 10.5, 30.0], "elements": "O O O Si O Si Si Si O O O O O O Si O Si Si O O O O O O Si O Si O O Si Si Si O Si O O O Si Si O O O O O O O O Si O O O Si O Si O O O O O O Si O Si O Si O Si O Si O Si O O O O O O O Hf O O O O O O Hf Hf Hf O Hf O Hf O O Hf O O O O O O O O O O Hf O O Hf O O O O Hf O Hf Hf O O O O Hf O Hf O O Hf O O O Hf Hf O O Hf Hf Hf Hf O Hf Hf O O Hf O Pb O Ba O O Ba O Ba O O Ba O Ba Pb Ba", "tags": "1010001111111110011110001100010101011111001110111010111000000010011100001121121121221222111112221212112112221122111122222121122111112122222122211111111111111111", "positions_angstrom": [[3.229, 8.762, 10.458], [4.009, 0.845, 5.914], [9.876, 2.318, 18.664], [4.506, 9.771, 6.029], [3.148, 3.468, 6.382], [2.521, 4.906, 6.978], [3.269, 5.108, 9.941], [9.323, 2.952, 9.425], [5.651, 9.86, 9.954], [8.755, 8.983, 10.136], [6.951, 5.333, 10.074], [7.191, 2.353, 14.532], [0.625, 8.11, 10.334], [6.509, 4.259, 12.456], [4.306, 9.909, 10.897], [4.399, 2.02, 8.275], [7.486, 9.611, 6.221], [4.279, 2.329, 9.874], [3.787, 0.972, 10.732], [1.882, 7.822, 12.527], [9.378, 1.151, 13.474], [7.993, 0.663, 6.08], [10.472, 0.589, 6.464], [8.596, 8.468, 5.807], [8.777, 2.277, 14.452], [6.224, 7.508, 11.592], [9.773, 7.464, 6.362], [3.448, 8.718, 5.318], [9.188, 4.302, 8.492], [1.56, 9.24, 16.166], [3.411, 1.947, 6.977], [5.977, 8.456, 12.914], [0.634, 7.739, 5.473], [9.915, 2.983, 17.123], [2.069, 1.305, 7.635], [3.094, 9.014, 15.84], [9.511, 6.186, 13.313], [2.004, 1.756, 16.191], [2.045, 7.696, 10.938], [8.185, 3.09, 10.605], [2.666, 6.396, 6.27], [0.243, 10.16, 8.86], [7.261, 9.396, 13.228], [3.176, 3.499, 10.305], [9.241, 1.938, 16.07], [9.349, 5.873, 6.29], [4.8, 9.606, 12.426], [0.006, 5.052, 13.909], [1.309, 4.595, 13.125], [8.902, 1.745, 8.358], [5.704, 2.857, 10.349], [9.834, 4.478, 7.003], [4.544, 5.743, 10.688], [6.827, 3.928, 10.954], [0.183, 2.612, 10.118], [1.863, 9.152, 7.158], [10.144, 7.732, 7.939], [6.03, 9.548, 5.448], [9.42, 3.087, 6.198], [0.948, 4.583, 7.152], [9.185, 1.55, 6.758], [3.348, 5.159, 8.336], [5.915, 6.538, 10.327], [7.209, 9.273, 7.784], [2.166, 7.961, 6.044], [5.526, 7.595, 14.189], [10.072, 8.733, 9.268], [2.141, 6.137, 10.452], [1.078, 0.036, 7.52], [4.611, 9.432, 7.627], [5.838, 8.989, 8.582], [5.655, 7.423, 8.97], [2.198, 1.436, 14.67], [3.655, 5.603, 16.529], [1.694, 4.29, 24.629], [4.826, 2.5, 19.087], [10.036, 0.885, 20.926], [4.133, 0.781, 24.679], [0.729, 0.705, 19.158], [6.295, 0.248, 16.992], [1.729, 2.544, 22.673], [5.219, 4.206, 21.077], [1.693, 0.79, 24.626], [6.946, 7.785, 24.63], [9.998, 9.484, 19.089], [5.57, 4.284, 23.156], [0.322, 4.287, 23.154], [8.239, 6.033, 24.254], [1.01, 2.935, 16.771], [9.066, 2.72, 20.568], [4.623, 0.782, 21.054], [4.161, 6.024, 20.537], [8.427, 7.227, 16.366], [4.136, 4.283, 24.68], [5.57, 0.782, 23.157], [9.383, 0.786, 24.682], [1.418, 0.328, 17.032], [1.731, 9.535, 22.672], [10.358, 6.36, 18.94], [9.386, 4.285, 24.679], [1.039, 8.059, 17.269], [8.052, 7.531, 20.586], [9.702, 2.538, 22.864], [9.295, 4.453, 17.12], [7.315, 10.14, 19.801], [8.237, 9.533, 24.255], [9.707, 9.538, 22.866], [4.454, 2.533, 22.866], [8.75, 9.333, 20.722], [8.137, 4.603, 19.981], [6.98, 6.036, 22.671], [9.705, 6.036, 22.86], [3.431, 2.311, 16.758], [6.375, 4.04, 19.25], [5.041, 7.816, 21.129], [3.899, 4.081, 17.633], [8.236, 2.535, 24.257], [4.455, 9.532, 22.864], [6.982, 9.53, 22.673], [6.945, 4.287, 24.627], [1.695, 7.784, 24.623], [5.977, 0.691, 18.839], [1.731, 6.032, 22.668], [1.051, 8.024, 19.318], [10.352, 4.227, 21.095], [4.456, 6.033, 22.864], [0.319, 0.789, 23.156], [4.64, 9.67, 18.931], [2.057, 1.922, 19.86], [3.124, 4.44, 19.586], [3.832, 9.38, 20.648], [3.648, 2.635, 20.692], [9.387, 7.783, 24.676], [1.978, 9.79, 19.847], [0.322, 7.784, 23.151], [5.574, 7.782, 23.157], [2.986, 6.032, 24.252], [2.985, 2.535, 24.255], [4.135, 7.782, 24.68], [10.016, 6.361, 16.886], [2.987, 9.532, 24.254], [6.979, 2.534, 22.674], [6.942, 0.784, 24.627], [9.338, 6.056, 20.65], [0.082, 7.793, 21.097], [10.167, 8.285, 12.916], [0.556, 5.721, 15.327], [8.435, 9.792, 15.712], [0.41, 9.165, 15.061], [2.869, 7.417, 19.857], [1.224, 2.193, 12.267], [5.893, 4.001, 17.326], [4.994, 1.041, 14.851], [7.322, 2.245, 19.665], [5.381, 5.886, 19.049], [3.069, 6.304, 14.16], [9.502, 3.751, 14.207], [5.041, 7.837, 17.096], [8.042, 0.257, 11.427], [7.132, 5.183, 14.606]]}, "structure_after_r2SCAN": {"cell_angstrom": [10.5, 10.5, 30.0], "elements": "O O O Si O Si Si Si O O O O O O Si O Si Si O O O O O O Si O Si O O Si Si Si O Si O O O Si Si O O O O O O O O Si O O O Si O Si O O O O O O Si O Si O Si O Si O Si O Si O O O O O O O Hf O O O O O O Hf Hf Hf O Hf O Hf O O Hf O O O O O O O O O O Hf O O Hf O O O O Hf O Hf Hf O O O O Hf O Hf O O Hf O O O Hf Hf O O Hf Hf Hf Hf O Hf Hf O O Hf O Pb O Ba O O Ba O Ba O O Ba O Ba Pb Ba", "tags": "1010001111111110011110001100010101011111001110111010111000000010011100001121121121221222111112221212112112221122111122222121122111112122222122211111111111111111", "positions_angstrom": [[3.274, 8.688, 10.389], [4.009, 0.845, 5.914], [10.476, 2.137, 18.289], [4.506, 9.771, 6.029], [3.148, 3.468, 6.382], [2.521, 4.906, 6.978], [3.237, 5.052, 9.923], [9.335, 2.959, 9.421], [5.693, 9.846, 9.952], [8.798, 8.913, 10.156], [6.786, 5.177, 9.926], [7.568, 2.253, 14.169], [0.696, 8.149, 10.354], [6.372, 4.294, 12.375], [4.345, 9.811, 10.877], [4.399, 2.02, 8.275], [7.486, 9.611, 6.221], [4.32, 2.243, 9.875], [3.798, 0.874, 10.716], [2.054, 7.563, 12.464], [9.648, 0.821, 13.259], [7.993, 0.663, 6.08], [10.472, 0.589, 6.464], [8.596, 8.468, 5.807], [9.137, 2.049, 14.17], [6.373, 7.403, 11.49], [9.773, 7.464, 6.362], [3.448, 8.718, 5.318], [9.188, 4.302, 8.492], [2.061, 9.119, 15.773], [3.411, 1.947, 6.977], [6.119, 8.329, 12.816], [0.634, 7.739, 5.473], [10.397, 2.797, 16.749], [2.069, 1.305, 7.635], [3.61, 9.074, 15.477], [9.808, 5.788, 12.87], [2.465, 1.587, 15.795], [2.115, 7.595, 10.868], [8.221, 3.115, 10.631], [2.666, 6.396, 6.27], [0.243, 10.16, 8.86], [7.322, 9.36, 13.141], [3.267, 3.447, 10.294], [9.597, 1.751, 15.791], [9.349, 5.873, 6.29], [4.861, 9.417, 12.374], [0.402, 4.749, 13.447], [1.678, 4.252, 12.648], [8.902, 1.745, 8.358], [5.766, 2.646, 10.403], [9.834, 4.478, 7.003], [4.452, 5.807, 10.709], [6.794, 3.844, 10.918], [0.218, 2.603, 10.051], [1.863, 9.152, 7.158], [10.144, 7.732, 7.939], [6.03, 9.548, 5.448], [9.42, 3.087, 6.198], [0.948, 4.583, 7.152], [9.185, 1.55, 6.758], [3.348, 5.159, 8.336], [5.889, 6.467, 10.265], [7.209, 9.273, 7.784], [2.166, 7.961, 6.044], [5.789, 7.378, 14.054], [10.107, 8.714, 9.272], [2.048, 6.062, 10.305], [1.078, 0.036, 7.52], [4.611, 9.432, 7.627], [5.838, 8.989, 8.582], [5.655, 7.423, 8.97], [2.652, 1.265, 14.276], [4.024, 5.338, 16.122], [2.335, 4.068, 24.204], [5.423, 2.313, 18.661], [10.641, 0.672, 20.529], [4.774, 0.559, 24.254], [1.326, 0.495, 18.77], [6.81, 0.113, 16.627], [2.37, 2.322, 22.248], [5.86, 3.999, 20.657], [2.334, 0.568, 24.201], [7.587, 7.563, 24.205], [10.618, 9.252, 18.666], [6.212, 4.063, 22.731], [0.964, 4.065, 22.729], [8.88, 5.812, 23.829], [1.455, 2.779, 16.285], [9.633, 2.515, 20.16], [5.262, 0.567, 20.636], [4.789, 5.818, 20.128], [9.05, 7.002, 15.922], [4.777, 4.061, 24.255], [6.212, 0.561, 22.732], [10.025, 0.564, 24.257], [1.877, 0.198, 16.672], [2.372, 9.313, 22.247], [10.98, 6.137, 18.509], [10.028, 4.063, 24.254], [1.674, 7.838, 16.834], [8.695, 7.319, 20.171], [10.343, 2.316, 22.439], [9.797, 4.278, 16.756], [7.973, 9.967, 19.38], [8.878, 9.311, 23.83], [10.348, 9.316, 22.441], [5.095, 2.311, 22.441], [9.381, 9.12, 20.294], [8.725, 4.394, 19.594], [7.622, 5.814, 22.245], [10.346, 5.814, 22.435], [3.887, 2.12, 16.387], [6.971, 3.851, 18.779], [5.656, 7.602, 20.724], [4.413, 3.864, 17.236], [8.877, 2.313, 23.832], [5.097, 9.31, 22.439], [7.623, 9.308, 22.248], [7.587, 4.065, 24.201], [2.336, 7.562, 24.198], [6.557, 0.493, 18.471], [2.373, 5.81, 22.242], [1.672, 7.798, 18.877], [10.955, 4.005, 20.685], [5.097, 5.811, 22.438], [0.961, 0.567, 22.731], [5.25, 9.443, 18.551], [2.695, 1.691, 19.439], [3.718, 4.227, 19.222], [4.426, 9.159, 20.238], [4.263, 2.428, 20.282], [10.028, 7.562, 24.251], [2.584, 9.566, 19.422], [0.964, 7.562, 22.726], [6.215, 7.561, 22.732], [3.628, 5.81, 23.827], [3.627, 2.313, 23.83], [4.777, 7.56, 24.255], [10.628, 6.144, 16.439], [3.628, 9.31, 23.829], [7.62, 2.312, 22.248], [7.584, 0.562, 24.201], [9.974, 5.831, 20.212], [0.739, 7.553, 20.679], [10.32, 7.954, 12.796], [1.01, 5.503, 14.803], [8.894, 9.589, 15.484], [0.848, 9.073, 14.759], [3.498, 7.202, 19.422], [1.396, 1.798, 11.997], [6.409, 3.852, 16.869], [5.406, 0.808, 14.495], [7.915, 2.062, 19.214], [5.978, 5.695, 18.638], [3.595, 5.717, 13.569], [9.971, 3.428, 13.856], [5.338, 7.624, 16.649], [8.12, 0.213, 11.357], [7.564, 4.966, 14.429]]}, "run_times": ["melt and quench of 2 cells with the learned potential PET-MAD, 64 runs (160 atoms): 2,989 to 5,808 s each on 4 vCPUs (AMD EPYC, Intel Xeon).", "r²SCAN relaxation, 128 runs (160 atoms): 133 to 1,210 s each on 16 vCPUs (AMD EPYC, Intel Xeon).", "HSE06 single point, 4 runs (160 atoms): 426 to 1,100 s each on 16 vCPUs (AMD EPYC, Intel Xeon)."]}